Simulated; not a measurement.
{"material": "β-AlGaO₃/β-AlIn₀.₅Ga₀.₅O₃ on β-Ga₂O₃(010)", "family": "junctions of β-Ga₂O₃'s alloys", "design": {"substrate": "beta-Ga2O3", "face": "010", "first": "beta-AlGaO3", "second": "beta-AlIn0.5Ga0.5O3"}, "junction": "β-AlGaO₃/β-AlIn₀.₅Ga₀.₅O₃ on β-Ga₂O₃(010)", "structure": "β-gallia", "substrate": "β-Ga₂O₃", "face": "(010)", "method": {"program": "dft", "version": "0.2.0 for most permittivities and relaxations of superlattices", "settings": "PAW at 520 eV. Each layer is relaxed in r²SCAN as a strained bulk crystal. Its band edges are those of a dielectric-dependent hybrid, which is PBE0 with its share of exact exchange set once to the inverse of the layer's electronic permittivity in r²SCAN. r²SCAN adds the shifts from a finer k-mesh and from spin–orbit coupling. The potentials at the atoms of an r²SCAN superlattice line up the two layers, whose middles are held while the interfaces relax, and the barriers are the mean of its two interfaces'."}, "check_against_measurements": {"summary": "The barrier for electrons was compared with 10 measured junctions of β-(Al,Ga)₂O₃ on β-Ga₂O₃ (Bhuiyan et al., 2020, 2021 and 2023; Wakabayashi et al., 2018), each a valence offset from photoemission plus measured gaps, with up to 52% Al, which was rounded to eighths. Its mean error was 0.07 eV in a value and 0.12 eV in a change between two junctions, but nine of the ten come from one laboratory and are uncertain by 0.15 to 0.2 eV, and four are on (100), which isn't offered here since its calculated value depends by up to 0.2 eV on where the alloy's cell is cut. The barrier for holes, on which the type of alignment rests, failed its check, and the face's effect, alloys with In or more Al, other substrates and the gaps are unchecked.", "properties": {"barrier for electrons": {"bar": "met", "least_change_taken_as_resolved": "0.2 eV"}}, "failed": {"barrier for holes": "an error in a change of 0.133 eV, against a bar of 0.06 and 0.125 for predicting no change"}}, "warnings": "An alloy is one small ordered cell, the interfaces are undoped, and the atoms don't vibrate. Whether a layer could be grown, or would relax its strain, separate or take another structure, is untested.", "definitions": "The barrier for electrons is the second layer's conduction edge less the first's, and that for holes is the first's valence edge less the second's. Of the four methods, the last is the result, and the only one that the check against measurements speaks of. The substrate only sets the lattice in the plane. Strain is positive under tension, against a lattice that in an alloy is interpolated linearly between calculated ones.", "barriers_from_the_first_layer_into_the_second_eV": {"r²SCAN": {"electrons": -0.947, "holes": 0.158}, "HSE06": {"electrons": -0.991, "holes": 0.116}, "dielectric-dependent hybrid": {"electrons": -1.038, "holes": 0.059}, "that hybrid with spin–orbit coupling": {"electrons": -1.038, "holes": 0.06}}, "calculated_alignment": "between straddling and staggered, as one barrier is under 0.1 eV", "layers": [{"material": "β-AlGaO₃", "is_an_ordered_model_of_an_alloy": true, "strains_along_the_cell_vectors_in_the_plane_percent": [1.66, 1.85], "principal_strains_in_the_plane_percent": [1.64, 1.93], "strain_along_the_growth_percent": -1.58, "mean_bonds_A": {"Al–O": 1.942, "Ga–O in tetrahedra": 1.854}, "electronic_permittivity_r2scan": 3.37, "share_of_exact_exchange": 0.297, "orbitals_of_the_edges_r2scan": {"valence": {"O 2p": 0.981, "Ga 4p": 0.008}, "conduction": {"O 2s": 0.3, "O 2p": 0.061, "Al 3s": 0.198, "Ga 4s": 0.422, "Ga 4p": 0.018}}, "gap_eV": {"r²SCAN": 3.737, "HSE06": 4.881, "dielectric-dependent hybrid": 6.115, "that hybrid with spin–orbit coupling": 6.116}, "structure_before_relaxing_A": {"symbols": ["O", "O", "O", "O", "O", "O", "O", "O", "O", "O", "O", "O", "Al", "Al", "Al", "Al", "Ga", "Ga", "Ga", "Ga"], "cell": [[5.809, 0.0, 0.0], [-2.925066, 11.899769, 0.0], [0.0, 0.0, 2.942612]], "positions": [[0.156354, 1.963462, 0.0], [2.764431, 2.05866, 0.0], [0.04208, 5.902285, 0.0], [2.841854, 5.997484, 0.0], [0.119503, 9.841109, 0.0], [2.72758, 9.936307, 0.0], [4.304387, 0.047599, 1.471306], [1.582036, 3.891225, 1.471306], [4.190113, 3.986423, 1.471306], [-1.306179, 7.913346, 1.471306], [1.301898, 8.008545, 1.471306], [-1.420453, 11.85217, 1.471306], [2.990452, 4.045922, 0.0], [-0.106518, 7.853848, 0.0], [1.356015, 1.903963, 1.471306], [1.527919, 9.995806, 1.471306], [4.354899, 1.070979, 0.0], [-1.470965, 10.82879, 0.0], [-0.008432, 4.878905, 1.471306], [2.892366, 7.020864, 1.471306]]}, "structure_after_relaxing_A": {"symbols": ["O", "O", "O", "O", "O", "O", "O", "O", "O", "O", "O", "O", "Al", "Al", "Al", "Al", "Ga", "Ga", "Ga", "Ga"], "cell": [[5.809, 0.0, 0.0], [-2.925066, 11.899769, 0.0], [0.0, 0.0, 2.927117]], "positions": [[0.203395, 1.934882, 0.0], [2.757639, 2.091436, -0.0], [0.047462, 5.9645, 0.0], [2.836473, 5.935269, 0.0], [0.126295, 9.808333, 0.0], [2.680539, 9.964887, 0.0], [4.299005, -0.014615, 1.463558], [1.588828, 3.858448, 1.463558], [4.143072, 4.015002, 1.463558], [-1.259138, 7.884767, 1.463558], [1.295106, 8.041321, 1.463558], [-1.415071, 11.914385, 1.463558], [2.954693, 4.054115, 0.0], [-0.070759, 7.845654, -0.0], [1.391774, 1.89577, 1.463558], [1.49216, 10.003999, 1.463558], [4.36664, 1.090225, 0.0], [-1.482705, 10.809544, 0.0], [-0.020172, 4.85966, 1.463558], [2.904107, 7.040109, 1.463558]]}}, {"material": "β-AlIn₀.₅Ga₀.₅O₃", "is_an_ordered_model_of_an_alloy": true, "strains_along_the_cell_vectors_in_the_plane_percent": [-0.17, -1.14], "principal_strains_in_the_plane_percent": [-1.73, 0.08], "strain_along_the_growth_percent": 0.96, "mean_bonds_A": {"In–O": 2.13, "Al–O": 1.974, "Al–O in tetrahedra": 1.788, "Ga–O in tetrahedra": 1.831}, "electronic_permittivity_r2scan": 3.44, "share_of_exact_exchange": 0.291, "orbitals_of_the_edges_r2scan": {"valence": {"O 2p": 0.969, "Al 3p": 0.019}, "conduction": {"O 2s": 0.266, "O 2p": 0.131, "In 5s": 0.223, "In 5p": 0.022, "Al 3s": 0.105, "Al 3p": 0.01, "Ga 4s": 0.237, "Ga 4p": 0.007}}, "gap_eV": {"r²SCAN": 2.948, "HSE06": 4.006, "dielectric-dependent hybrid": 5.136, "that hybrid with spin–orbit coupling": 5.138}, "structure_before_relaxing_A": {"symbols": ["O", "O", "O", "O", "O", "O", "O", "O", "O", "O", "O", "O", "In", "In", "Al", "Al", "Al", "Al", "Ga", "Ga"], "cell": [[5.809, 0.0, 0.0], [-2.925066, 11.899769, 0.0], [0.0, 0.0, 3.083412]], "positions": [[0.156354, 1.963462, 0.0], [2.764431, 2.05866, 0.0], [0.04208, 5.902285, 0.0], [2.841854, 5.997484, 0.0], [0.119503, 9.841109, 0.0], [2.72758, 9.936307, 0.0], [4.304387, 0.047599, 1.541706], [1.582036, 3.891225, 1.541706], [4.190113, 3.986423, 1.541706], [-1.306179, 7.913346, 1.541706], [1.301898, 8.008545, 1.541706], [-1.420453, 11.85217, 1.541706], [2.990452, 4.045922, 0.0], [-0.106518, 7.853848, 0.0], [1.356015, 1.903963, 1.541706], [1.527919, 9.995806, 1.541706], [4.354899, 1.070979, 0.0], [-1.470965, 10.82879, 0.0], [-0.008432, 4.878905, 1.541706], [2.892366, 7.020864, 1.541706]]}, "structure_after_relaxing_A": {"symbols": ["O", "O", "O", "O", "O", "O", "O", "O", "O", "O", "O", "O", "In", "In", "Al", "Al", "Al", "Al", "Ga", "Ga"], "cell": [[5.809, 0.0, 0.0], [-2.925066, 11.899769, 0.0], [0.0, 0.0, 3.097557]], "positions": [[0.161857, 1.731198, -0.0], [2.725198, 1.808885, 0.0], [0.069873, 5.792315, -0.0], [2.814061, 6.107454, 0.0], [0.158736, 10.090884, 0.0], [2.722077, 10.168571, 0.0], [4.331696, 0.122377, 1.548778], [1.455444, 3.647594, 1.548778], [4.300313, 3.839782, 1.548778], [-1.416379, 8.059987, 1.548778], [1.42849, 8.252175, 1.548778], [-1.447762, 11.777393, 1.548778], [2.933658, 3.960176, -0.0], [-0.049723, 7.939593, 0.0], [1.29418, 1.700767, 1.548778], [1.589755, 10.199002, 1.548778], [4.345031, 0.993304, 0.0], [-1.461097, 10.906465, -0.0], [0.009934, 4.787924, 1.548778], [2.874, 7.111845, 1.548778]]}}], "superlattice": {"thicknesses_A": {"β-AlGaO₃": 10.2, "β-AlIn₀.₅Ga₀.₅O₃": 10.8}, "atoms_held": [2, 5, 9, 12, 16, 19, 22, 25, 29, 32, 36, 39, 44, 47, 50, 53, 58, 61, 64, 67, 71, 74, 78, 81, 85, 88, 93, 96, 100, 103, 107, 110, 113, 116, 121, 124, 127, 130, 135, 138], "structure_before_relaxing_A": {"symbols": ["O", "O", "O", "O", "O", "O", "O", "O", "O", "O", "O", "O", "O", "O", "O", "O", "O", "O", "O", "O", "O", "O", "O", "O", "O", "O", "O", "O", "O", "O", "O", "O", "O", "O", "O", "O", "O", "O", "O", "O", "O", "O", "Al", "Al", "Al", "Al", "Al", "Al", "Al", "Al", "Al", "Al", "Al", "Al", "Al", "Al", "Ga", "Ga", "Ga", "Ga", "Ga", "Ga", "Ga", "Ga", "Ga", "Ga", "Ga", "Ga", "Ga", "Ga", "O", "O", "O", "O", "O", "O", "O", "O", "O", "O", "O", "O", "O", "O", "O", "O", "O", "O", "O", "O", "O", "O", "O", "O", "O", "O", "O", "O", "O", "O", "O", "O", "O", "O", "O", "O", "O", "O", "O", "O", "O", "O", "In", "In", "In", "In", "In", "In", "In", "Al", "Al", "Al", "Al", "Al", "Al", "Al", "Al", "Al", "Al", "Al", "Al", "Al", "Al", "Ga", "Ga", "Ga", "Ga", "Ga", "Ga", "Ga"], "cell": [[5.809, 0.0, 0.0], [-2.925066, 11.899769, 0.0], [0.0, 0.0, 21.086359]], "positions": [[0.203395, 1.934882, 0.0], [0.203395, 1.934882, 2.927117], [0.203395, 1.934882, 5.854234], [0.203395, 1.934882, 8.781351], [2.757639, 2.091436, 2.927117], [2.757639, 2.091436, 5.854234], [2.757639, 2.091436, 8.781351], [0.047462, 5.9645, 0.0], [0.047462, 5.9645, 2.927117], [0.047462, 5.9645, 5.854234], [0.047462, 5.9645, 8.781351], [2.836473, 5.935269, 2.927117], [2.836473, 5.935269, 5.854234], [2.836473, 5.935269, 8.781351], [0.126295, 9.808333, 0.0], [0.126295, 9.808333, 2.927117], [0.126295, 9.808333, 5.854234], [0.126295, 9.808333, 8.781351], [2.680539, 9.964887, 2.927117], [2.680539, 9.964887, 5.854234], [2.680539, 9.964887, 8.781351], [1.373939, 11.885154, 1.463558], [1.373939, 11.885154, 4.390675], [1.373939, 11.885154, 7.317792], [1.588828, 3.858448, 1.463558], [1.588828, 3.858448, 4.390675], [1.588828, 3.858448, 7.317792], [1.588828, 3.858448, 10.244909], [4.143072, 4.015002, 1.463558], [4.143072, 4.015002, 4.390675], [4.143072, 4.015002, 7.317792], [-1.259138, 7.884767, 1.463558], [-1.259138, 7.884767, 4.390675], [-1.259138, 7.884767, 7.317792], [-1.259138, 7.884767, 10.244909], [1.295106, 8.041321, 1.463558], [1.295106, 8.041321, 4.390675], [1.295106, 8.041321, 7.317792], [1.509995, 0.014616, 1.463558], [1.509995, 0.014616, 4.390675], [1.509995, 0.014616, 7.317792], [1.509995, 0.014616, 10.244909], [2.954693, 4.054115, 0.0], [2.954693, 4.054115, 2.927117], [2.954693, 4.054115, 5.854234], [2.954693, 4.054115, 8.781351], [-0.070759, 7.845654, 2.927117], [-0.070759, 7.845654, 5.854234], [-0.070759, 7.845654, 8.781351], [1.391774, 1.89577, 1.463558], [1.391774, 1.89577, 4.390675], [1.391774, 1.89577, 7.317792], [1.49216, 10.003999, 1.463558], [1.49216, 10.003999, 4.390675], [1.49216, 10.003999, 7.317792], [1.49216, 10.003999, 10.244909], [4.36664, 1.090225, 0.0], [4.36664, 1.090225, 2.927117], [4.36664, 1.090225, 5.854234], [4.36664, 1.090225, 8.781351], [-1.482705, 10.809544, 2.927117], [-1.482705, 10.809544, 5.854234], [-1.482705, 10.809544, 8.781351], [-0.020172, 4.85966, 1.463558], [-0.020172, 4.85966, 4.390675], [-0.020172, 4.85966, 7.317792], [2.904107, 7.040109, 1.463558], [2.904107, 7.040109, 4.390675], [2.904107, 7.040109, 7.317792], [2.904107, 7.040109, 10.244909], [0.161857, 1.731198, 11.793688], [0.161857, 1.731198, 14.891245], [0.161857, 1.731198, 17.988802], [2.725198, 1.808885, 11.793688], [2.725198, 1.808885, 14.891245], [2.725198, 1.808885, 17.988802], [2.725198, 1.808885, 0.0], [0.069873, 5.792315, 11.793688], [0.069873, 5.792315, 14.891245], [0.069873, 5.792315, 17.988802], [2.814061, 6.107454, 11.793688], [2.814061, 6.107454, 14.891245], [2.814061, 6.107454, 17.988802], [2.814061, 6.107454, 0.0], [0.158736, 10.090884, 11.793688], [0.158736, 10.090884, 14.891245], [0.158736, 10.090884, 17.988802], [2.722077, 10.168571, 11.793688], [2.722077, 10.168571, 14.891245], [2.722077, 10.168571, 17.988802], [2.722077, 10.168571, 0.0], [4.331696, 0.122377, 10.244909], [4.331696, 0.122377, 13.342466], [4.331696, 0.122377, 16.440023], [4.331696, 0.122377, 19.53758], [1.455444, 3.647594, 13.342466], [1.455444, 3.647594, 16.440023], [1.455444, 3.647594, 19.53758], [4.300313, 3.839782, 10.244909], [4.300313, 3.839782, 13.342466], [4.300313, 3.839782, 16.440023], [4.300313, 3.839782, 19.53758], [-1.416379, 8.059987, 13.342466], [-1.416379, 8.059987, 16.440023], [-1.416379, 8.059987, 19.53758], [1.42849, 8.252175, 10.244909], [1.42849, 8.252175, 13.342466], [1.42849, 8.252175, 16.440023], [1.42849, 8.252175, 19.53758], [-1.447762, 11.777393, 13.342466], [-1.447762, 11.777393, 16.440023], [-1.447762, 11.777393, 19.53758], [2.933658, 3.960176, 11.793688], [2.933658, 3.960176, 14.891245], [2.933658, 3.960176, 17.988802], [-0.049723, 7.939593, 11.793688], [-0.049723, 7.939593, 14.891245], [-0.049723, 7.939593, 17.988802], [-0.049723, 7.939593, 0.0], [1.29418, 1.700767, 10.244909], [1.29418, 1.700767, 13.342466], [1.29418, 1.700767, 16.440023], [1.29418, 1.700767, 19.53758], [1.589755, 10.199002, 13.342466], [1.589755, 10.199002, 16.440023], [1.589755, 10.199002, 19.53758], [4.345031, 0.993304, 11.793688], [4.345031, 0.993304, 14.891245], [4.345031, 0.993304, 17.988802], [-1.461097, 10.906465, 11.793688], [-1.461097, 10.906465, 14.891245], [-1.461097, 10.906465, 17.988802], [-1.461097, 10.906465, 0.0], [0.009934, 4.787924, 10.244909], [0.009934, 4.787924, 13.342466], [0.009934, 4.787924, 16.440023], [0.009934, 4.787924, 19.53758], [2.874, 7.111845, 13.342466], [2.874, 7.111845, 16.440023], [2.874, 7.111845, 19.53758]]}, "structure_after_relaxing_A": {"symbols": ["O", "O", "O", "O", "O", "O", "O", "O", "O", "O", "O", "O", "O", "O", "O", "O", "O", "O", "O", "O", "O", "O", "O", "O", "O", "O", "O", "O", "O", "O", "O", "O", "O", "O", "O", "O", "O", "O", "O", "O", "O", "O", "Al", "Al", "Al", "Al", "Al", "Al", "Al", "Al", "Al", "Al", "Al", "Al", "Al", "Al", "Ga", "Ga", "Ga", "Ga", "Ga", "Ga", "Ga", "Ga", "Ga", "Ga", "Ga", "Ga", "Ga", "Ga", "O", "O", "O", "O", "O", "O", "O", "O", "O", "O", "O", "O", "O", "O", "O", "O", "O", "O", "O", "O", "O", "O", "O", "O", "O", "O", "O", "O", "O", "O", "O", "O", "O", "O", "O", "O", "O", "O", "O", "O", "O", "O", "In", "In", "In", "In", "In", "In", "In", "Al", "Al", "Al", "Al", "Al", "Al", "Al", "Al", "Al", "Al", "Al", "Al", "Al", "Al", "Ga", "Ga", "Ga", "Ga", "Ga", "Ga", "Ga"], "cell": [[5.809, 0.0, 0.0], [-2.925066, 11.899769, 0.0], [0.0, 0.0, 21.086359]], "positions": [[0.220161, 1.862713, -0.070368], [0.214122, 1.92459, 2.904593], [0.203395, 1.934882, 5.854234], [0.221353, 1.86166, 8.811165], [2.754197, 2.074734, 2.929557], [2.757639, 2.091436, 5.854234], [2.755066, 2.052933, 8.773751], [0.052118, 5.789951, -0.063069], [0.043942, 5.947023, 2.898963], [0.047462, 5.9645, 5.854234], [0.068145, 5.992995, 8.800711], [2.80141, 5.892255, 2.946655], [2.836473, 5.935269, 5.854234], [2.817278, 5.906023, 8.801277], [0.139461, 10.03116, -0.047896], [0.129581, 9.826707, 2.926652], [0.126295, 9.808333, 5.854234], [0.130152, 9.846157, 8.773806], [2.677305, 10.02728, 2.921731], [2.680539, 9.964887, 5.854234], [2.664152, 10.037977, 8.811514], [1.386083, 11.932037, 1.432277], [1.373939, 11.885154, 4.390675], [1.372778, 11.900821, 7.330066], [1.581964, 3.813971, 1.446927], [1.588828, 3.858448, 4.390675], [1.582209, 3.851266, 7.315437], [1.534366, 3.765181, 10.162429], [4.111738, 3.986409, 1.480075], [4.143072, 4.015002, 4.390675], [4.148228, 4.021293, 7.288164], [-1.38044, 7.906051, 1.651204], [-1.259138, 7.884767, 4.390675], [-1.26322, 7.878113, 7.288947], [-1.337351, 7.95316, 10.068027], [1.361342, 8.097096, 1.559208], [1.295106, 8.041321, 4.390675], [1.302851, 8.048042, 7.315261], [1.508677, -0.018532, 1.383807], [1.509995, 0.014616, 4.390675], [1.512377, -0.001027, 7.329664], [1.494816, -0.054929, 10.350474], [2.92583, 3.975773, 0.02667], [2.941968, 4.021126, 2.945834], [2.954693, 4.054115, 5.854234], [2.94469, 4.002041, 8.720492], [-0.069855, 7.863706, 2.975128], [-0.070759, 7.845654, 5.854234], [-0.059222, 7.898021, 8.720869], [1.391206, 1.844221, 1.422777], [1.391774, 1.89577, 4.390675], [1.389733, 1.863416, 7.3315], [1.541812, 10.081646, 1.427838], [1.49216, 10.003999, 4.390675], [1.495713, 10.035961, 7.331439], [1.531818, 10.103755, 10.317804], [4.362562, 1.080924, -0.078773], [4.372087, 1.089815, 2.921566], [4.36664, 1.090225, 5.854234], [4.364394, 1.077273, 8.822987], [-1.470441, 10.828318, 2.899898], [-1.482705, 10.809544, 5.854234], [-1.478956, 10.822421, 8.82283], [-0.037826, 4.784584, 1.467138], [-0.020172, 4.85966, 4.390675], [-0.019493, 4.87415, 7.328496], [2.862455, 6.974211, 1.478737], [2.904107, 7.040109, 4.390675], [2.904673, 7.024337, 7.328469], [2.882811, 7.078765, 10.216929], [0.155597, 1.803606, 11.816898], [0.161857, 1.731198, 14.891245], [0.159227, 1.790598, 17.988264], [2.742571, 1.86622, 11.787784], [2.725198, 1.808885, 14.891245], [2.733651, 1.833821, 17.998444], [2.744885, 2.034165, -0.025689], [0.045749, 5.745597, 11.814899], [0.069873, 5.792315, 14.891245], [-0.000375, 5.733426, 18.013168], [2.839091, 6.153587, 11.814635], [2.814061, 6.107454, 14.891245], [2.7645, 6.091012, 17.955456], [2.815597, 5.920313, -0.057786], [0.142203, 10.033311, 11.787249], [0.158736, 10.090884, 14.891245], [0.156203, 10.059981, 17.988101], [2.729177, 10.095803, 11.817047], [2.722077, 10.168571, 14.891245], [2.732559, 10.154188, 17.970485], [2.736343, 10.101054, -0.065819], [4.315724, 0.054562, 10.350488], [4.330654, 0.1082, 13.347395], [4.331696, 0.122377, 16.440023], [4.330145, 0.082911, 19.463093], [1.4825, 3.656573, 13.332047], [1.455444, 3.647594, 16.440023], [1.53376, 3.71885, 19.631681], [4.223312, 3.945631, 10.067716], [4.296084, 3.821119, 13.330392], [4.300313, 3.839782, 16.440023], [4.171595, 3.894331, 19.731688], [-1.411324, 8.078708, 13.329613], [-1.416379, 8.059987, 16.440023], [-1.467562, 8.0101, 19.529552], [1.351345, 8.13409, 10.162362], [1.402346, 8.242265, 13.332834], [1.42849, 8.252175, 16.440023], [1.41136, 8.197159, 19.534344], [-1.446423, 11.791635, 13.347441], [-1.447762, 11.777393, 16.440023], [-1.431737, 11.823509, 19.502673], [2.973857, 4.02936, 11.742149], [2.933658, 3.960176, 14.891245], [2.956888, 3.98278, 18.030673], [-0.088002, 7.870263, 11.742525], [-0.049723, 7.939593, 14.891245], [-0.06322, 7.888886, 18.000904], [-0.113796, 7.881165, 0.006417], [1.353698, 1.795585, 10.317585], [1.30608, 1.72911, 13.355525], [1.29418, 1.700767, 16.440023], [1.350824, 1.773372, 19.501311], [1.578776, 10.170249, 13.356355], [1.589755, 10.199002, 16.440023], [1.582319, 10.1453, 19.493385], [4.35289, 1.021093, 11.832924], [4.345031, 0.993304, 14.891245], [4.356064, 1.013431, 17.965343], [-1.467987, 10.878405, 11.83316], [-1.461097, 10.906465, 14.891245], [-1.452738, 10.89336, 17.979486], [-1.466532, 10.893809, -0.081863], [0.003032, 4.820951, 10.216627], [0.014908, 4.760854, 13.359451], [0.009934, 4.787924, 16.440023], [-0.02658, 4.709748, 19.563298], [2.870612, 7.137231, 13.360342], [2.874, 7.111845, 16.440023], [2.838726, 7.018618, 19.545495]]}}, "run_times": ["r²SCAN relaxation of a strained layer in the DFT code (20 atoms): 23 s on 16 vCPUs (AMD EPYC).", "r²SCAN bands and permittivity of a strained layer in the DFT code (20 atoms): 193 s on 16 vCPUs (AMD EPYC).", "r²SCAN, HSE06, dielectric-dependent hybrid and spin–orbit levels of a strained layer in the DFT code (20 atoms): 45 s on 16 vCPUs (AMD EPYC).", "r²SCAN relaxation of a strained layer in the DFT code (20 atoms): 21 s on 16 vCPUs (AMD EPYC).", "r²SCAN bands and permittivity of a strained layer in the DFT code (20 atoms): 108 s on 16 vCPUs (Intel Xeon).", "r²SCAN, HSE06, dielectric-dependent hybrid and spin–orbit levels of a strained layer in the DFT code (20 atoms): 52 s on 16 vCPUs (AMD EPYC).", "r²SCAN relaxation of the superlattice (140 atoms): 91 s on 16 vCPUs (AMD EPYC)."]}